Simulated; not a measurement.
{"material": "amorphous Ge₄₂Se₃₀S₂₈", "nominal_atomic_percent": {"Ge": 42.0, "S": 28.0, "Se": 30.0}, "how_its_cells_were_made": "A learned potential (a NEP) cooled 6 melts of about 100 atoms (starting temperature 1200 K) at 0.7 K/ps, under 0.3 GPa, and another, PET-MAD, annealed them. VASP, in r²SCAN+rVV10 without spin, then relaxed each glass's atoms and volume at 0 K. The melts were cooled under a load, which was chosen to bring six trial glasses near their measured densities. So fast a quench leaves more disorder than a real glass has, and the composition may really crystallise or unmix.", "cell": "Number 1 of 6. One cell's values scatter about the glass's.", "atoms_in_the_cell": {"Ge": 42, "S": 28, "Se": 30}, "structure": {"method": "A learned potential's quench, last relaxed in r²SCAN+rVV10 by our DFT code.", "cubic_cell_side_angstrom": 13.842, "positions_angstrom": {"Ge": [[8.02, 8.96, 3.7], [4.98, 7.46, 2.59], [13.22, 3.1, 3.89], [6.91, 4.38, 3.19], [0.02, 6.41, 3.15], [0.9, 1.94, 6.98], [4.45, 7.4, 10.45], [12.88, 2.43, 10.42], [5.79, 1.25, 12.68], [0.32, 9.03, 0.08], [8.85, 1.26, 7.25], [4.02, 13.34, 0.63], [1.16, 11.49, 10.64], [1.87, 13.62, 8.02], [7.23, 9.3, 11.77], [10.89, 8.83, 12.56], [0.87, 5.01, 11.74], [7.76, 12.43, 10.85], [12.11, 0.08, 7.48], [9.35, 11.82, 12.74], [5.65, 5.36, 7.26], [10.25, 8.58, 6.5], [4.08, 2.09, 7.16], [0.77, 7.49, 10.29], [9.03, 11.85, 8.67], [12.43, 3.94, 0.61], [0.34, 9.34, 5.18], [10.57, 11.94, 4.86], [7.37, 7.8, 8.57], [3.53, 3.35, 10.75], [4.94, 1.13, 3.83], [12.02, 11.88, 1.38], [10.81, 4.19, 12.64], [8.15, 3.57, 13.76], [2.59, 3.23, 0.48], [1.19, 11.21, 13.14], [9.95, 5.42, 3.48], [3.79, 9.13, 5.17], [1.6, 7.96, 1.95], [6.51, 12.35, 5.13], [1.64, 10.16, 7.92], [12.79, 6.68, 5.6]], "S": [[3.51, 7.42, 0.92], [3.15, 4.79, 12.68], [2.64, 8.28, 11.42], [6.02, 3.43, 13.14], [6.01, 11.11, 11.37], [8.08, 5.03, 4.94], [1.22, 3.46, 10.01], [1.03, 11.37, 6.19], [3.6, 1.0, 9.01], [5.31, 8.65, 8.77], [6.23, 13.63, 0.46], [8.47, 9.83, 13.59], [7.01, 0.44, 3.88], [13.27, 7.88, 12.23], [4.04, 6.89, 4.49], [7.55, 5.65, 8.61], [8.6, 11.32, 3.97], [0.36, 3.17, 13.27], [2.48, 3.56, 6.61], [12.42, 6.01, 1.38], [9.57, 2.3, 12.6], [12.44, 11.91, 3.59], [3.31, 0.04, 2.64], [0.15, 1.3, 4.92], [3.96, 0.37, 5.7], [6.64, 6.16, 1.82], [13.81, 9.89, 9.46], [8.32, 3.01, 2.08]], "Se": [[3.2, 11.14, 9.41], [12.53, 2.59, 7.88], [6.87, 0.82, 10.68], [6.21, 2.96, 7.37], [3.46, 11.12, 0.01], [11.3, 11.07, 11.57], [10.41, 0.42, 5.37], [0.02, 13.0, 0.34], [11.97, 9.48, 1.09], [5.98, 7.36, 12.28], [11.36, 10.72, 6.73], [0.31, 13.58, 10.01], [2.01, 9.89, 3.33], [3.35, 1.03, 12.68], [11.99, 2.16, 2.09], [3.78, 5.47, 9.26], [10.25, 0.2, 9.17], [2.02, 8.08, 6.88], [11.87, 4.79, 10.66], [10.91, 7.81, 4.31], [11.6, 4.36, 5.18], [8.88, 8.8, 10.09], [7.87, 9.04, 6.51], [1.28, 4.37, 3.24], [4.73, 3.49, 3.51], [9.99, 12.95, 0.93], [7.22, 13.2, 7.4], [5.82, 9.68, 2.87], [11.18, 7.19, 8.02], [9.1, 5.69, 13.28]]}}, "density": {"method": "The volume that VASP's r²SCAN+rVV10 gave after the learned potential's quench.", "known_error": "It was about 4% under the measured density in 32 chalcogenide glasses and films.", "g_per_cm3": 3.96}, "thermal_conductivity": {"method": "Calculated by the harmonic theory of Allen and Feldman, in r²SCAN+rVV10 without spin, by our plane-wave PAW DFT code. That relaxed the cell's atoms again at its volume, to 0.003 eV/Å, and found its force constants by perturbation theory, at 300 eV and Γ. They were interpolated to 4×4×4 wavevectors, with the long-ranged forces of the Born charges. A mode's diffusivity sums its couplings to the others by the heat flux, and we gave that sum's delta function a Gaussian's standard deviation of 0.5 meV, which is four spacings of the lower half of the modes. The modes have Bose–Einstein statistics, and the structure is frozen at every temperature. Anharmonicity, the long free paths of sound waves, any electrons' heat and a film's interfaces are left out.", "known_error": "It usually reads low, and it failed its check on changes. For about 35 chalcogenide glasses and films at room temperature, it gave a median of about 0.75 of the measured value, and 0.6 to 1.15 for eight in ten. Most bulk selenides read about 0.7, as did Ge₂Sb₂Te₅, the best-measured film, while one laboratory's films and two Te-rich glasses mostly read high. It followed the changes among bulk Ge–Ga–Se glasses, but among like tellurides it did worse than assuming none. Other temperatures are unchecked, and many such glasses soften or crystallise below 600 K.", "at_300_k_w_per_m_k": 0.207, "along_x_y_and_z_at_300_k_w_per_m_k": [0.239, 0.167, 0.215], "by_temperature_w_per_m_k": {"100 K": 0.178, "150 K": 0.194, "200 K": 0.201, "250 K": 0.205, "300 K": 0.207, "400 K": 0.209, "500 K": 0.211, "600 K": 0.211}}, "dielectric_response": {"method": "Perturbation theory in r²SCAN+rVV10 by our DFT code, on one shifted k-point, with the ions' part from the harmonic modes at Γ. One soft mode can dominate that part in a cell.", "known_error": "These weren't checked against measurements, and defect levels in a quenched cell's gap can inflate them. In 99 chalcogenide cells the electronic constant was a median 6% above that of a method in VASP, and the static one 9%.", "electronic_dielectric_constant": 7.61, "static_dielectric_constant": 14.5, "mean_born_charges_e": {"Ge": 2.34, "S": -1.84, "Se": -1.56}}, "run_times": ["r²SCAN+rVV10 relaxation, perturbation theory with a field and Allen–Feldman sums in our DFT code (100 atoms): 761 s on 16 vCPUs (AMD EPYC)."]}